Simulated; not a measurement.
{"formula": "ZrSnSe2", "space_group": "R-3m", "property": "Bader charges", "method": {"name": "r²SCAN+rVV10, with Bader's analysis of the density", "program": "our DFT code", "known_error": "In our tests on over 100 crystals, our DFT code's and VASP's mean charges of an element differed by 0.01 e in the median, and by about 0.3 e at most, in perchlorates, where our DFT code's match a calculation with all the electrons."}, "notes": ["A Bader charge is not an oxidation state: in a salt it's usually smaller, and in an alloy it also counts how the atoms share the space.", "Our own script averages the atoms' charges, and gives any maximum of the density on a bond between two like atoms of a non-metal or metalloid to those atoms.", "Electrons between the atoms, as in an electride, count as an atom's unless the density has a maximum there.", "The values leave out spin–orbit coupling."], "structure": {"cell": {"a": 3.647, "c": 27.534}, "sites": [["Zr", "3a", 0, 0, 0], ["Sn", "3b", 0, 0, 0.5], ["Se", "6c", 0, 0, 0.3936]], "relaxed_in": "r²SCAN+rVV10", "starting_structure": "a calculated one from the Alexandria database"}, "values": {"mean_charges_e": {"Zr": 1.86, "Sn": 0.34, "Se": -1.1}, "mean_basin_volumes_Å3": {"Zr": 13.5, "Sn": 33.7, "Se": 29.3}}, "ground_state": {"method": "r²SCAN+rVV10", "program": "our DFT code", "energy_above_hull_meV_per_atom": 142, "magnetic_order": "none"}, "run_times": {"this_property": ["Our DFT code, r²SCAN+rVV10 single point with Bader charges (4 atoms, 2,700 k-points): 9 s on 16 vCPUs (Intel Xeon)."]}}